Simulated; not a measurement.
{"formula": "LaMn2C2", "space_group": "I4/mmm", "property": "plasma frequency and Fermi velocity", "method": {"name": "r²SCAN", "program": "The DFT code and BoltzTraP2 26.3.1", "known_error": "In our tests on 28 metals, its plasma frequencies missed the measured ones by 13% in the median and were mostly too high, most of all in the magnets Fe and FeSn, at 1.7 and 2.6 times the measured."}, "notes": ["BoltzTraP2 interpolated the bands from 278 irreducible k-points. The sums over the Fermi surface are at 300 K, without spin–orbit coupling. The plasma frequency is Drude's, unscreened. All electrons are taken to have one mean free path λ, which isn't calculated. Correlations that make electrons heavier are left out.", "These are the figures of the magnetic order that is given, and can change much with that order.", "The remaining notes are on the crystal's structure and ground state.", "r²SCAN can give a metal moments that are too large, or that the real one lacks, and can choose the wrong order."], "values": {"plasma_frequency_eV": 3.71, "rms_fermi_velocity_1e5_m_per_s": 3.81, "resistivity_times_mean_free_path_1e-16_ohm_m2": 14.8, "lowest_plasma_frequency_eV": 3.11, "highest_plasma_frequency_eV": 3.98, "resistivity_times_mean_free_path_along_best_axis_1e-16_ohm_m2": 13.3, "resistivity_times_mean_free_path_along_worst_axis_1e-16_ohm_m2": 19.0, "spin_polarisation_of_current_percent": -5}, "structure": {"cell": {"a": 3.431, "c": 11.019}, "sites": [["La", "2a", 0, 0, 0], ["Mn", "4d", 0, 0.5, 0.25], ["C", "4e", 0, 0, 0.3422]], "relaxed_in": "r²SCAN", "starting_structure": "a calculated one, made by putting other elements into a structure from the Materials Project or the Crystallography Open Database and relaxing it with the learned potential PET-OMat"}, "ground_state": {"method": "r²SCAN", "program": "dft", "energy_above_hull_meV_per_atom": 62, "magnetic_order": "ferromagnetic"}, "notes_on_the_results": {"notes": ["The plasma frequency is 3.98 eV in the ab plane and 3.11 along c, with a root mean square of 3.71.", "The resistivity times λ is 13.3 × 10⁻¹⁶ Ω m² in the ab plane and 19.0 along c, with a harmonic mean of 14.8.", "The mean plasma frequency is 2.56 eV for the majority spin and 2.69 eV for the minority spin, which add in squares. In these sums the two spins have 0.14 and 0.33 states per eV and atom, with root-mean-square velocities of 4.77 and 3.31 × 10⁵ m/s. With one relaxation time, the current's spin polarisation is 5%, in favour of the minority spin."]}, "run_times": {"this_property": ["r²SCAN single point with band energies (5 atoms, 1,568 k-points, bands at 108 k-points, spin-polarised): 15 s on 4 vCPUs (AMD EPYC).", "r²SCAN single point with band energies, 2 runs (5 atoms, 1,568 k-points, spin-polarised): 7 s (bands at 278 k-points) and 8 s (bands at 320 k-points) on 16 vCPUs (AMD EPYC).", "BoltzTraP2, band interpolation and Boltzmann transport, 2 runs (5 atoms, 8 bands): 5 s (108 irreducible k-points) and 5 s (278 irreducible k-points) on 4 vCPUs (Intel Xeon).", "Together these used 5.7 vCPU-minutes."]}}